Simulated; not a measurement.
{"material": "amorphous SiO₂/largely crystalline HfO₂ with an oxide layer of Be, at 10.9×10¹⁴ cations/cm²", "family": "thinner and thicker dipole layers between amorphous silica and largely crystalline hafnia", "design": {"dopant": "Be", "codopant": null, "share": 50, "cations": 12}, "added_cations_1e14_per_cm2": {"Be": 10.88}, "method": "Learned potentials made this structure. NEP89 quenched the two films, and PET-MAD relaxed them, and then, with every mass set to 25 u, melted the middle of the stack at 5000 K, held it at 3200 K for 4.5 ps, cooled it to 1400 K in 9 ps and then to 100 K, and relaxed it. r²SCAN at 500 eV (PAW, Γ point, dipole correction) then relaxed it for up to 12 steps, towards 0.12 eV/Å. Atoms tagged 0 stayed where the potentials put them, and those tagged 2 moved as one body. The undoped stacks' and crystalline oxides' values were calculated beforehand in the DFT code, with the same PAW files. A threshold shift is the vacuum step of a blank, which is the same stack with a layer of HfO₂, less this stack's. The blank's layer has as many cations as this one. What HSE06 adds to the blank is taken from a blank with eight. No cell was tested for whether bonds still join the silica to the hafnia.", "check_against_measurements": "At this dose the method failed its check. With La, Al and Y, mean shifts from the blank were 0.37 V off, where predicting no shift gives 0.29, though the three came out in the measured order. From the stack with no layer, which wasn't the check's zero, they were 0.20 V off. The measured values were interpolated or scaled from other doses, and the other elements and quantities are unchecked at this one. No measured shift was compared for Be.", "limits": "There is no silicon channel, gate metal or fixed charge, and the layer was put at the interface by hand. The potentials have no explicit long-range electrostatics. PET-MAD's energies favour large dipoles more than r²SCAN's do, so it probably exaggerates differences between layers. The slab's free faces can set its gap. The melt's height is fixed by an assumed volume for each oxide, which the added thickness mostly repeats.", "note": "This is one small glass. Its step scatters from glass to glass by 0.6 to 1.2 V, depending on the layer, so only the mean of many is a prediction. A state's shares are as the DFT code divides it among the atoms, and another division would give other shares.", "zero_of_the_shifts": "The blank only adds HfO₂ to HfO₂, which should shift nothing, yet its vacuum step lies 0.41 ± 0.05 V from that of the stack with no layer, for an unknown cause. So the zero of these shifts is unsure by about that much, and those from the blank were mostly more negative than the measured ones. This layer's mean shift is negative from the blank and positive from the stack with no layer, so the calculation doesn't show which way it moves a threshold.", "threshold_shift_of_all_cells_V": {"mean": -0.054, "standard_error": 0.084, "cells": 128, "mean_from_the_stack_with_no_layer": 0.356}, "r2SCAN": {"vacuum_step_hafnia_less_silica_eV": -3.177, "slab_gap_eV": 2.903, "highest_filled_state_shares": {"O": 0.94, "Si": 0.04, "Hf": 0.0, "Be": 0.02}, "lowest_empty_state_shares": {"O": 0.39, "Si": 0.0, "Hf": 0.61, "Be": 0.0}, "threshold_shift_V": 1.307, "largest_force_left_eV_per_angstrom": 0.111, "dopants": {"Be": {"effective_coordination_number": 3.23, "oxygen_bond_angstrom": 1.585, "share_of_its_oxygens_on_Si": 0.41, "share_of_its_oxygens_on_Hf": 0.59}}, "Si_O_Si_bridges": 41, "oxygens_on_one_Si": 14, "O_O_bonds": 0}, "structure_from_the_learned_potentials": {"cell_angstrom": [10.5, 10.5, 28.0], "elements": "O Si Si O Si Si O O O O O O O O Si Si O Si O O Si O Si O O O O O O O O O Si Si Si Si O Si O O O O O O O O O Si Si Si O O Si O Si Si Si O O Si O Si O O O O O O O O Si O O O O Hf O Hf Hf O O Hf O O Hf O O O O O O O O O Hf O O O O Hf Hf O Hf Hf Hf O O Hf O Hf O O Hf Hf Hf O Hf O Hf Hf O Hf O O O O O O O O O O O O Hf O O Hf O O Hf Hf O O Be Be O O Be Be O O O Be Be O Be O O Be Be Be O O Be O Be O", "tags": "001111010100100111101010100001111000001110011111100001000101111000001001212112212111211222221112121212211222212222211212111111122121111222211212111111111111111111111111", "positions_angstrom": [[3.792, 8.636, 7.647], [7.759, 6.128, 5.914], [9.795, 1.286, 9.476], [6.512, 7.146, 17.853], [0.105, 8.725, 8.961], [2.019, 9.451, 11.116], [2.529, 9.743, 5.718], [4.202, 5.167, 9.823], [0.84, 8.974, 7.521], [9.669, 7.391, 8.973], [9.82, 1.981, 8.05], [0.315, 0.647, 6.03], [1.299, 8.463, 10.042], [5.934, 2.507, 5.624], [5.158, 8.145, 8.388], [6.877, 0.015, 11.698], [6.748, 1.409, 12.423], [3.171, 1.186, 9.119], [0.556, 1.691, 10.424], [5.305, 6.587, 8.006], [9.937, 10.399, 12.813], [7.894, 6.068, 7.525], [3.218, 3.168, 11.502], [7.062, 10.428, 5.578], [6.12, 2.705, 10.028], [6.581, 5.103, 5.466], [7.075, 1.338, 7.776], [5.059, 8.904, 5.341], [7.426, 7.683, 5.505], [5.187, 8.307, 9.967], [2.856, 8.747, 12.315], [6.635, 0.167, 10.085], [8.643, 3.718, 10.839], [0.003, 4.905, 6.053], [1.467, 10.311, 6.803], [2.9, 5.617, 5.847], [6.392, 8.9, 7.646], [5.436, 4.038, 5.931], [10.041, 1.522, 12.941], [1.935, 2.614, 12.397], [8.513, 9.813, 12.116], [0.161, 3.307, 5.9], [8.515, 2.015, 5.727], [7.447, 3.921, 11.924], [0.707, 10.012, 11.923], [8.653, 2.165, 10.274], [3.047, 2.582, 10.0], [8.933, 5.692, 15.668], [6.124, 1.424, 9.094], [7.073, 1.446, 6.157], [10.377, 5.223, 7.652], [4.625, 1.343, 8.355], [3.629, 8.592, 6.011], [8.752, 4.899, 9.735], [6.535, 8.962, 6.007], [9.963, 1.967, 6.43], [4.356, 5.309, 8.271], [2.991, 4.782, 11.85], [9.2, 5.596, 5.332], [0.423, 2.426, 11.877], [2.931, 0.017, 10.271], [5.859, 7.863, 11.398], [9.79, 10.144, 9.339], [1.372, 5.433, 5.379], [4.016, 4.548, 5.26], [2.956, 5.472, 7.473], [5.168, 4.098, 7.547], [2.117, 0.875, 7.877], [10.07, 9.769, 14.307], [3.246, 7.139, 5.439], [9.157, 5.873, 8.505], [8.652, 5.238, 14.109], [4.244, 7.475, 22.74], [5.954, 2.126, 17.19], [0.747, 10.289, 22.695], [6.075, 0.826, 18.606], [4.282, 6.421, 18.587], [0.746, 3.67, 21.205], [4.247, 8.921, 21.218], [2.194, 0.175, 14.585], [5.998, 5.084, 20.723], [1.724, 5.625, 15.605], [7.696, 4.141, 19.085], [0.925, 5.404, 13.693], [4.246, 3.669, 21.207], [1.818, 9.612, 17.02], [3.34, 5.388, 14.471], [5.998, 10.334, 20.733], [0.746, 5.035, 22.68], [7.744, 10.289, 22.694], [7.748, 5.036, 22.68], [2.496, 5.083, 20.724], [10.152, 1.842, 17.129], [0.818, 1.183, 19.205], [2.69, 5.227, 18.637], [7.744, 2.231, 22.736], [9.771, 6.734, 18.41], [7.744, 7.476, 22.739], [4.116, 8.307, 15.649], [5.995, 6.331, 22.31], [0.374, 8.07, 17.131], [4.244, 2.229, 22.738], [0.746, 8.923, 21.22], [4.087, 2.782, 16.948], [0.738, 0.508, 15.925], [2.497, 2.555, 20.923], [9.496, 7.808, 20.928], [7.746, 8.922, 21.219], [9.495, 10.335, 20.738], [4.691, 8.103, 17.513], [5.995, 7.808, 20.927], [2.495, 10.336, 20.736], [9.495, 6.33, 22.31], [9.494, 1.088, 22.319], [2.496, 6.331, 22.31], [1.214, 7.784, 15.049], [9.437, 4.779, 18.355], [0.746, 2.231, 22.735], [9.549, 0.341, 18.646], [5.995, 1.084, 22.317], [2.514, 4.281, 16.884], [2.792, 8.884, 14.3], [1.892, 6.712, 17.402], [6.194, 9.581, 17.594], [3.906, 9.132, 19.012], [7.422, 7.43, 11.372], [7.92, 1.282, 19.023], [9.495, 2.556, 20.924], [4.25, 10.287, 22.692], [8.249, 8.876, 19.074], [4.247, 5.035, 22.68], [4.265, 3.924, 18.963], [2.146, 1.695, 17.098], [0.75, 3.877, 18.905], [2.518, 0.175, 18.663], [9.497, 5.083, 20.722], [5.994, 2.556, 20.924], [7.745, 3.67, 21.206], [2.496, 7.809, 20.928], [4.091, 1.322, 18.695], [6.05, 5.173, 18.234], [2.496, 1.086, 22.318], [0.392, 8.876, 19.109], [0.746, 7.475, 22.739], [6.211, 2.661, 11.561], [9.518, 7.944, 19.34], [10.306, 4.973, 16.303], [9.364, 7.301, 15.675], [8.55, 8.053, 12.108], [2.416, 5.161, 13.206], [4.636, 2.81, 12.214], [5.969, 4.258, 14.024], [4.192, 2.882, 14.983], [4.133, 5.711, 11.201], [9.981, 5.882, 13.275], [4.912, 6.726, 12.001], [4.774, 4.59, 15.019], [9.792, 9.799, 16.884], [5.928, 9.302, 12.241], [7.198, 8.494, 18.052], [7.301, 4.529, 13.368], [0.878, 2.348, 18.041], [7.935, 5.206, 16.842], [5.123, 4.701, 16.581], [5.057, 3.004, 13.717], [9.673, 7.412, 12.995], [10.086, 8.11, 14.374], [10.074, 3.819, 11.697]]}, "structure_after_r2SCAN": {"cell_angstrom": [10.5, 10.5, 28.0], "elements": "O Si Si O Si Si O O O O O O O O Si Si O Si O O Si O Si O O O O O O O O O Si Si Si Si O Si O O O O O O O O O Si Si Si O O Si O Si Si Si O O Si O Si O O O O O O O O Si O O O O Hf O Hf Hf O O Hf O O Hf O O O O O O O O O Hf O O O O Hf Hf O Hf Hf Hf O O Hf O Hf O O Hf Hf Hf O Hf O Hf Hf O Hf O O O O O O O O O O O O Hf O O Hf O O Hf Hf O O Be Be O O Be Be O O O Be Be O Be O O Be Be Be O O Be O Be O", "tags": "001111010100100111101010100001111000001110011111100001000101111000001001212112212111211222221112121212211222212222211212111111122121111222211212111111111111111111111111", "positions_angstrom": [[3.792, 8.636, 7.647], [7.759, 6.128, 5.914], [9.736, 1.259, 9.451], [6.202, 7.322, 17.616], [0.082, 8.72, 8.936], [1.978, 9.5, 11.054], [2.529, 9.743, 5.718], [4.237, 5.14, 9.826], [0.84, 8.974, 7.521], [9.658, 7.382, 8.996], [9.82, 1.981, 8.05], [0.315, 0.647, 6.03], [1.286, 8.481, 10.01], [5.934, 2.507, 5.624], [5.158, 8.145, 8.388], [6.778, 0.049, 11.652], [6.615, 1.437, 12.381], [3.158, 1.221, 9.086], [0.477, 1.657, 10.427], [5.305, 6.587, 8.006], [9.829, 10.436, 12.683], [7.894, 6.068, 7.525], [3.11, 3.272, 11.372], [7.062, 10.428, 5.578], [6.113, 2.74, 9.967], [6.581, 5.103, 5.466], [7.075, 1.338, 7.776], [5.059, 8.904, 5.341], [7.426, 7.683, 5.505], [5.074, 8.35, 9.959], [2.81, 8.803, 12.259], [6.55, 0.176, 10.048], [8.524, 3.689, 10.774], [0.003, 4.905, 6.053], [1.467, 10.311, 6.803], [2.9, 5.617, 5.847], [6.392, 8.9, 7.646], [5.436, 4.038, 5.931], [10.007, 1.544, 12.942], [1.854, 2.709, 12.31], [8.426, 9.884, 11.96], [0.161, 3.307, 5.9], [8.515, 2.015, 5.727], [7.323, 3.927, 11.846], [0.645, 10.0, 11.895], [8.582, 2.123, 10.248], [2.943, 2.646, 9.889], [8.643, 5.843, 15.445], [6.107, 1.444, 9.065], [7.073, 1.446, 6.157], [10.377, 5.223, 7.652], [4.625, 1.343, 8.355], [3.629, 8.592, 6.011], [8.703, 4.885, 9.705], [6.535, 8.962, 6.007], [9.963, 1.967, 6.43], [4.356, 5.309, 8.271], [2.858, 4.878, 11.735], [9.2, 5.596, 5.332], [0.344, 2.461, 11.832], [2.896, 0.093, 10.275], [5.771, 7.897, 11.368], [9.743, 10.121, 9.308], [1.372, 5.433, 5.379], [4.016, 4.548, 5.26], [2.956, 5.472, 7.473], [5.168, 4.098, 7.547], [2.117, 0.875, 7.877], [9.842, 9.799, 14.172], [3.246, 7.139, 5.439], [9.157, 5.873, 8.505], [8.418, 5.355, 13.898], [3.877, 7.677, 22.501], [5.606, 2.309, 16.967], [0.38, 10.491, 22.456], [5.708, 1.003, 18.364], [3.961, 6.607, 18.398], [0.379, 3.872, 20.966], [3.88, 9.123, 20.979], [1.888, 0.379, 14.428], [5.631, 5.286, 20.484], [1.453, 5.797, 15.392], [7.352, 4.336, 18.864], [0.709, 5.466, 13.502], [3.878, 3.871, 20.968], [1.448, 9.802, 16.779], [3.106, 5.577, 14.313], [5.631, 10.536, 20.494], [0.378, 5.237, 22.441], [7.377, 10.491, 22.455], [7.381, 5.238, 22.441], [2.129, 5.285, 20.485], [9.776, 2.053, 16.921], [0.458, 1.373, 18.981], [2.354, 5.423, 18.418], [7.376, 2.433, 22.497], [9.416, 6.927, 18.193], [7.376, 7.678, 22.5], [3.806, 8.499, 15.489], [5.628, 6.533, 22.071], [0.031, 8.246, 16.899], [3.877, 2.431, 22.499], [0.379, 9.125, 20.981], [3.732, 2.959, 16.731], [0.359, 0.722, 15.673], [2.13, 2.756, 20.684], [9.129, 8.01, 20.689], [7.379, 9.124, 20.98], [9.128, 10.537, 20.499], [4.375, 8.281, 17.332], [5.628, 8.01, 20.688], [2.128, 10.538, 20.497], [9.128, 6.532, 22.071], [9.127, 1.29, 22.08], [2.128, 6.533, 22.071], [0.933, 7.879, 14.872], [9.097, 4.969, 18.121], [0.379, 2.433, 22.496], [9.181, 0.546, 18.406], [5.628, 1.286, 22.078], [2.193, 4.454, 16.688], [2.48, 9.076, 14.176], [1.557, 6.9, 17.223], [5.854, 9.763, 17.38], [3.546, 9.332, 18.792], [7.322, 7.463, 11.23], [7.541, 1.46, 18.82], [9.128, 2.758, 20.686], [3.883, 10.489, 22.453], [7.904, 9.068, 18.835], [3.88, 5.237, 22.441], [3.923, 4.114, 18.756], [1.775, 1.888, 16.878], [0.399, 4.059, 18.686], [2.144, 0.369, 18.415], [9.13, 5.285, 20.484], [5.627, 2.758, 20.685], [7.377, 3.872, 20.967], [2.129, 8.011, 20.689], [3.725, 1.511, 18.468], [5.71, 5.359, 18.022], [2.129, 1.288, 22.079], [0.035, 9.066, 18.885], [0.379, 7.677, 22.5], [6.112, 2.694, 11.493], [9.169, 8.15, 19.105], [10.017, 5.161, 16.104], [9.047, 7.451, 15.447], [8.453, 8.121, 11.906], [2.216, 5.285, 13.044], [4.522, 2.888, 12.082], [5.75, 4.399, 13.883], [3.902, 3.053, 14.782], [4.093, 5.746, 11.169], [9.779, 5.936, 13.056], [4.853, 6.752, 11.992], [4.514, 4.777, 14.82], [9.444, 9.99, 16.668], [5.875, 9.321, 12.227], [6.874, 8.677, 17.796], [7.088, 4.635, 13.212], [0.516, 2.533, 17.816], [7.627, 5.362, 16.602], [4.791, 4.887, 16.384], [4.849, 3.15, 13.58], [9.547, 7.471, 12.788], [9.854, 8.164, 14.174], [9.944, 3.81, 11.654]]}, "run_times": ["melt and quench of 2 cells with the learned potential PET-MAD, 64 runs (168 atoms): 2,757 to 4,748 s each on 4 vCPUs (AMD EPYC, Intel Xeon).", "r²SCAN relaxation, 128 runs (168 atoms): 110 to 756 s each on 16 vCPUs (AMD EPYC, Intel Xeon).", "HSE06 single point, 4 runs (168 atoms): 396 to 638 s each on 16 vCPUs (AMD EPYC, Intel Xeon)."]}